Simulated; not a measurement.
{"formula": "HfMn6Co6", "space_group": "Immm", "property": "orbital make-up of the electronic states", "method": {"name": "r²SCAN, with Löwdin's projections of the states", "program": "our DFT code", "known_error": "In our tests on 61 crystals, our DFT code and VASP agreed within 0.05 eV on a centre and 1 point on a share nine times in ten, but another choice of orbitals often changes a share by 10 to 60% of itself, and typically moves a centre by 0.1 eV, or by 0.3 for an early metal's d and 0.7 for a metal's p."}, "notes": ["Our DFT code projects the states on free atoms' orbitals, made orthogonal by Löwdin's method, and our own script averages over energy, so counts and shares are approximate.", "A shell's centre is the mean energy of the middle 80% of its filled states, over all its element's atoms, and its marks are the means around their 10% and 90% points. Its count includes its share of the bonds, so a formally empty shell has one too.", "Energies are from the Fermi level, and states are counted down to −12 eV, or −17 for Hf 5d. A shell may have gaps between its marks, so its centre is a mean and needn't be a level. Weight in a distant band can pull a mark far out, and the centre too.", "Densities of states are of both spins, and are converged to about 5%, except beside narrow peaks and in dips. Those at the Fermi level are averaged over about 0.1 eV, so beside a steep edge they take in its tail.", "The rest of the states lies in shells that aren't named, such as most elements' outer s, or in no orbital, as between the atoms. Most metals' empty p shells aren't projected on, so their neighbours' counts and shares take in part of that weight.", "These states are calculated without spin–orbit coupling, which would split Hf 5d.", "The remaining notes are on the crystal's structure and ground state.", "r²SCAN puts the magnetic metals Cr, Fe and Co too low in energy beside many of their compounds, so one that has been made can seem unstable, most of all where that element is among its competing phases.", "r²SCAN can give a metal moments that are too large, or that the real one lacks, and can choose the wrong order.", "r²SCAN's large moments on Mn made several metals' volumes over 5% too large in our tests."], "structure": {"cell": {"a": 4.854, "b": 8.54, "c": 8.266}, "sites": [["Hf", "2a", 0, 0, 0], ["Mn", "4g", 0, 0.3449, 0], ["Mn", "4i", 0, 0, 0.3435], ["Mn", "4j", 0.5, 0, 0.1861], ["Co", "4h", 0, 0.2631, 0.5], ["Co", "8k", 0.25, 0.25, 0.25]], "relaxed_in": "r²SCAN", "starting_structure": "a calculated one from the Alexandria database"}, "values": {"filled_shells": {"Hf 5d": {"electrons_per_atom": 3.2, "centre_eV": -2.36, "lower_mark_eV": -4.8, "upper_mark_eV": -0.4}, "Mn 3d": {"electrons_per_atom": 5.7, "centre_eV": -2.3, "lower_mark_eV": -4.2, "upper_mark_eV": -0.8}, "Co 3d": {"electrons_per_atom": 7.8, "centre_eV": -2.59, "lower_mark_eV": -4.5, "upper_mark_eV": -1.0}}, "states_at_the_fermi_level_per_eV_per_atom": 0.63, "mean_states_per_eV_per_atom_in_ranges_from_the_fermi_level": {"−1.5 to 0 eV": 1.22, "−0.3 to 0 eV": 0.7, "0 to 0.3 eV": 0.66, "0 to 1.5 eV": 0.78}, "shares_at_the_fermi_level_percent": {"Co 3d": 43, "Mn 3d": 33, "Hf 5d": 7, "the rest": 17}, "states_at_the_fermi_level_per_eV_per_atom_of_its_element": {"Hf 5d": 0.57, "Mn 3d": 0.45, "Co 3d": 0.58}}, "ground_state": {"method": "r²SCAN", "program": "our DFT code", "energy_above_hull_meV_per_atom": 168, "magnetic_order": "ferrimagnetic"}, "notes_on_the_results": {"notes": ["Within 1.5 eV of the Fermi level the density of states, per eV and atom and averaged over about 0.1 eV, is highest (2.54) at the lower end of that range. Within 1.5 eV of the Fermi level it is lowest (0.55) at −0.40 eV."]}, "run_times": {"this_property": ["Our DFT code, r²SCAN single point with density of states (13 atoms, 9×9×9 k-mesh, 16×16×16 k-mesh for the density of states, spin-polarised): 6.1 min on 16 vCPUs (Intel Xeon)."]}}